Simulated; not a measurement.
{"formula": "K2Zn(SeO3)2", "space_group": "R-3m", "property": "lattice thermal conductivity", "of": {"temperature_K": 300}, "method": {"name": "the phonons' Boltzmann equation with three-phonon, four-phonon and isotope scattering, and wave-like tunnelling between branches, on forces from r²SCAN", "program": "The DFT code, phono3py 4.13 and FourPhonon 1.3, with our own scripts for the force constants", "known_error": "In our test of r²SCAN near 300 K on 7 crystals with such strongly damped phonons, it was typically a factor of 1.4 from the measured value, and mostly too low."}, "notes": ["The crystal is taken as perfectly ordered, and any mixing of its elements on one kind of site, as in a solid solution, would usually lower the conductivity, and greatly if their masses differ widely.", "The conductivity is a mean over directions, for the perfect lattice as it is at 0 K, whether or not that survives to this temperature.", "The force constants were fitted to the forces in 92 randomly displaced supercells, with Born charges found by perturbation theory with r²SCAN.", "The strongest bonds set the cubic forces' share, which says little of a loosely held atom.", "The carriers' medians are weighted by the heat that each mode carries, and that of the free path needn't be the product of the other two. These medians follow whichever modes still carry the heat, so more scattering can raise them.", "Branches are counted from the lowest at each wavevector.", "The phonons' mesh has 729 wavevectors, and a listed mode's share of the heat is that of all its equivalent wavevectors together. The modes nearest Γ also stand for the longer waves that the mesh misses, so their shares, and those of the lowest frequencies, depend on the mesh. The four-phonon rates are sampled at random, so the lifetime and share of a mode that is scattered mostly that way can be far off.", "Tunnelling between branches is in the conductivity, and is left out of the shares of the heat and of the medians.", "Wavevectors q are in the reciprocal axes of the conventional cell.", "The remaining notes are on the crystal's structure and ground state.", "The gap in r²SCAN is typically 20 to 30% too narrow, by our tests."], "caution": "Some of these results are doubtful; see the notes after them.", "structure": {"cell": {"a": 5.527, "c": 18.518}, "sites": [["K", "6c", 0, 0, 0.1942], ["Zn", "3a", 0, 0, 0], ["Se", "6c", 0, 0, 0.3687], ["O", "18h", 0.1611, 0.8389, 0.5925]], "relaxed_in": "r²SCAN", "starting_structure": "a calculated one from the Open Quantum Materials Database"}, "values": {"conductivity_W_per_m_K": 1.8, "conductivity_by_axis_W_per_m_K": {"a": 2.1, "b": 2.1, "c": 1.1}, "isotopically_pure_conductivity_W_per_m_K": 1.8, "conductivity_in_100_nm_grains_W_per_m_K": 1.6, "conductivity_by_axis_within_one_100_nm_grain_W_per_m_K": {"a": 1.9, "b": 1.9, "c": 0.96}, "frequency_below_which_heat_is_carried_in_100_nm_grains_cm-1": {"50%": 74, "90%": 214}, "percent_of_heat_by_the_lowest_three_branches_in_100_nm_grains": 57, "lattice_thermal_diffusivity_mm2_per_s": 0.79, "isochoric_heat_capacity_MJ_per_m3_K": 2.26, "heat_carriers": {"median_free_path_nm": 4.5, "median_speed_km_per_s": 2.5, "median_lifetime_ps": 1.8, "percent_of_heat_capacity_that_carries_half_the_heat": 1.9}, "frequency_below_which_heat_is_carried_cm-1": {"50%": 60, "90%": 200}, "percent_of_heat_by_frequency_cm-1": {"0 to 50": 42, "50 to 100": 27, "100 to 150": 16, "150 to 200": 5, "200 to 250": 3, "250 to 300": 1, "300 to 350": 0, "350 to 400": 0, "400 to 450": 0, "450 to 500": 1, "over 500": 4}, "percent_of_heat_by_branch": {"1": 17, "2": 25, "3": 20, "4": 5, "5": 3, "6": 6, "7 to 33": 25}, "modes_that_carry_the_most_heat": [{"branch": 3, "at": "q = (1/9, 0, 0)", "equivalent_wavevectors": 6, "frequency_cm-1": 44, "speed_km_per_s": 5.5, "lifetime_ps": 6.9, "percent_of_heat": 6.1}, {"branch": 3, "at": "q = (1/9, 0, 1/3)", "equivalent_wavevectors": 6, "frequency_cm-1": 48, "speed_km_per_s": 5.2, "lifetime_ps": 5.5, "percent_of_heat": 3.5}, {"branch": 2, "at": "q = (0, 1/9, 1/3)", "equivalent_wavevectors": 6, "frequency_cm-1": 29, "speed_km_per_s": 3.4, "lifetime_ps": 13, "percent_of_heat": 3.4}, {"branch": 2, "at": "q = (1/9, 0, 1/3)", "equivalent_wavevectors": 6, "frequency_cm-1": 29, "speed_km_per_s": 3.3, "lifetime_ps": 10, "percent_of_heat": 2.7}, {"branch": 2, "at": "q = (1/9, 0, 0)", "equivalent_wavevectors": 6, "frequency_cm-1": 24, "speed_km_per_s": 2.9, "lifetime_ps": 11, "percent_of_heat": 2.6}, {"branch": 3, "at": "q = (0, 1/9, 1/3)", "equivalent_wavevectors": 6, "frequency_cm-1": 46, "speed_km_per_s": 5.0, "lifetime_ps": 4.3, "percent_of_heat": 2.5}, {"branch": 1, "at": "q = (1/9, 0, 0)", "equivalent_wavevectors": 6, "frequency_cm-1": 15, "speed_km_per_s": 2.0, "lifetime_ps": 18, "percent_of_heat": 2.2}, {"branch": 3, "at": "q = (0, 0, 1/3)", "equivalent_wavevectors": 2, "frequency_cm-1": 27, "speed_km_per_s": 4.4, "lifetime_ps": 11, "percent_of_heat": 1.7}], "heat_capacity_weighted_anharmonic_linewidth_percent_of_frequency": 6.2, "cubic_forces_at_classical_thermal_displacements_percent_of_harmonic": 17, "four_phonon_percent_of_heat_carrying_phonons_scattering": 25, "tunnelling_percent_of_conductivity": 23}, "ground_state": {"method": "r²SCAN", "program": "dft", "energy_above_hull_meV_per_atom": 0, "magnetic_order": "none"}, "notes_on_the_results": {"notes": ["The conductivity would be 36% higher without four-phonon scattering, and unchanged in the relaxation-time approximation.", "Our own correction for the longest sound waves, which phono3py's mesh samples poorly, gives 9% of the conductivity.", "The grains' walls are taken to scatter every phonon. The conductivity in grains includes 0.41 W/(m K) of tunnelling, which was calculated again with the walls' scattering added to the modes' widths. The values by axis within one grain include tunnelling.", "Tunnelling isn't calculated again for the mean values without four-phonon scattering and with one isotope of each element, but is held at 0.41 W/(m K).", "By the fitted force constants, the lowest optical mode at Γ is 50 cm⁻¹, moving the atoms mostly perpendicular to c, with 100% of its kinetic energy on O; and the lowest mode of the waves that double the cell, at q = (0, 0, 3/2), is 42 cm⁻¹, moving the atoms mostly perpendicular to c, with 46% of its kinetic energy on Se, 29% on O and 25% on Zn. A mode can be low because its atoms are heavy, so these shares needn't show which atom is held most loosely.", "At 300 K its phonons are strongly damped. Heat then also shifts their frequencies, which is left out, and can change the value by a third or more.", "A separate calculation of its harmonic spectrum, by frozen waves, found no imaginary mode at its own wavevectors."]}, "run_times": {"this_property": ["Drawing of randomly displaced supercells: 2 s on 4 vCPUs (AMD EPYC).", "r²SCAN single point, 62 runs: from 13 s (33 atoms, 9 k-points) to 38 s (44 atoms, 2×2×2 k-mesh) on 4 vCPUs (Intel Xeon), summing to 26 min.", "r²SCAN single point, 34 runs (55 atoms): from 5 s (6 k-points) to 38 s (12 k-points) on 16 vCPUs, summing to 5.7 min.", "r²SCAN DFPT permittivity and Born charges with their ground state (11 atoms, 4×4×4 k-mesh, further k-points of its own for the field's response): 16 s on 16 vCPUs (Intel Xeon).", "phono3py and FourPhonon, phonon Boltzmann transport with three-phonon scattering and randomly sampled four-phonon processes, after a fit of force constants to given forces (11 atoms, 729 three-phonon q-points): 2.5 min on 16 vCPUs (AMD EPYC).", "Together these used 4.0 vCPU-hours."]}}